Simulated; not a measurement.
{"material": "Si₀.₅Ge₀.₅/Si₀.₈₇₅Sn₀.₁₂₅ on Si₀.₅Ge₀.₅(001)", "family": "junctions of silicon, germanium and tin", "design": {"substrate": "Si0.5Ge0.5", "face": "001", "first": "Si0.5Ge0.5", "second": "Si0.875Sn0.125"}, "junction": "Si₀.₅Ge₀.₅/Si₀.₈₇₅Sn₀.₁₂₅ on Si₀.₅Ge₀.₅(001)", "substrate": "Si0.5Ge0.5", "face": "001", "method": "VASP. Each layer is strained to the substrate's lattice and relaxed in r²SCAN+rVV10. Its band edges are HSE06's, plus the shift that spin–orbit coupling gives the valence edge in r²SCAN. A superlattice of the two, relaxed in r²SCAN, lines them up. An alloy's conduction edge is the centre of its lowest unfolded valley. Its valence edge comes from the centre of its cell's three top levels, split again by the standard three-band formula, with its parents' calculated splitting under this strain and the cell's own strength of spin–orbit coupling.", "check_against_measurements": {"summary": "Against 19 measured junctions on (001), the barrier for holes missed by 0.10 eV on average, which passed narrowly. Most were measured by only one laboratory each, 17 have pure silicon as one side, and only three differ in tin, by up to 10%. The four barriers for electrons all join silicon to alloys with at most 35% germanium, so those in germanium-rich or tin alloys are unchecked, as are junctions of germanium with its tin alloys, the (110) face and the gaps.", "properties": {"barrier for holes": {"bar": "met", "least_change_taken_as_resolved": "0.2 eV"}, "barrier for electrons": {"bar": "missed, with only four measured junctions against the six needed, though those were 0.05 eV off on average", "least_change_taken_as_resolved": "0.2 eV"}}}, "limits": "The atoms are at rest and the interfaces abrupt. Each layer is taken as coherent and uniform, whether or not it could be grown so. This method's gaps are mostly too small, by up to about 0.3 eV in cubic III–V compounds, 0.5 in cubic II–VI ones and 0.9 in ZnO, so it can close a narrow gap that is really open. Against the centre of the top levels in cells of 256 atoms, in r²SCAN without spin–orbit coupling, an alloy's valence edge was mostly within 0.04 eV, but up to 0.12 too low in alloys of very unlike anions, whose highest, partly localised level lay up to 0.18 above it. The small cell also mixes the valleys, so the conduction edge can lie 0.3 eV above the cell's lowest level, and is then uncertain by about 0.1.", "definition": "A barrier is the step in energy that a carrier meets in passing from the first layer into the second, as the mean of the superlattice's two interfaces. For electrons it is the second layer's conduction edge less the first's, and for holes the first layer's valence edge less the second's.", "barriers_eV": {"HSE06": {"electrons": -0.161, "holes": 0.045}, "HSE06 with spin–orbit coupling": {"electrons": -0.161, "holes": 0.037}}, "alignment_as_calculated": "of type II, with electrons in the second layer and holes in the first, whose edges lie 0.81 eV apart, though its smaller barrier is near enough to zero for the method's error to change the type", "first_layer": {"material": "Si0.5Ge0.5", "cell": "one special quasirandom structure of 32 atoms", "unstrained_a_by_Vegards_law_A": 5.541, "mean_strain_in_plane_percent": 0.0, "strain_along_growth_axis_percent": -0.26, "mean_tensile_stress_in_plane_GPa": 0.2, "mean_bond_lengths_A": {"Ge–Ge": 2.439, "Si–Ge": 2.396, "Si–Si": 2.359}, "band_gap_eV": {"HSE06": 1.027, "HSE06 with spin–orbit coupling": 0.968}, "HSE06_valleys_above_conduction_edge_eV": {"Δ": [0.06, 0.06, 0.0], "X": [0.2, 0.2, 0.13], "L": [0.46, 0.46, 0.46, 0.46], "Γ": [1.49]}, "splitting_of_top_two_valence_bands_from_its_parents_under_this_strain_eV": 0.0, "small_cells_own_highest_level_above_the_valence_edge_eV": 0.003, "structure_before_relaxing": {"cell_A": [[7.836, 0.0, 0.0], [0.0, 7.836, 0.0], [0.0, 0.0, 11.082]], "symbols": ["Ge", "Si", "Ge", "Ge", "Ge", "Ge", "Si", "Ge", "Si", "Si", "Si", "Ge", "Si", "Ge", "Ge", "Ge", "Ge", "Si", "Si", "Si", "Ge", "Ge", "Ge", "Si", "Si", "Si", "Ge", "Si", "Si", "Ge", "Si", "Si"], "positions_A": [[0.0, 0.0, 0.693], [1.959, 0.0, 2.078], [1.959, 1.959, 3.463], [0.0, 1.959, 4.848], [0.0, 0.0, 6.234], [1.959, 0.0, 7.619], [1.959, 1.959, 9.004], [0.0, 1.959, 10.389], [0.0, 3.918, 0.693], [1.959, 3.918, 2.078], [1.959, 5.877, 3.463], [0.0, 5.877, 4.848], [0.0, 3.918, 6.234], [1.959, 3.918, 7.619], [1.959, 5.877, 9.004], [0.0, 5.877, 10.389], [3.918, 0.0, 0.693], [5.877, 0.0, 2.078], [5.877, 1.959, 3.463], [3.918, 1.959, 4.848], [3.918, 0.0, 6.234], [5.877, 0.0, 7.619], [5.877, 1.959, 9.004], [3.918, 1.959, 10.389], [3.918, 3.918, 0.693], [5.877, 3.918, 2.078], [5.877, 5.877, 3.463], [3.918, 5.877, 4.848], [3.918, 3.918, 6.234], [5.877, 3.918, 7.619], [5.877, 5.877, 9.004], [3.918, 5.877, 10.389]]}, "structure_after_relaxing": {"cell_A": [[7.836, 0.0, 0.0], [0.0, 7.836, 0.0], [0.0, 0.0, 11.053]], "symbols": ["Ge", "Si", "Ge", "Ge", "Ge", "Ge", "Si", "Ge", "Si", "Si", "Si", "Ge", "Si", "Ge", "Ge", "Ge", "Ge", "Si", "Si", "Si", "Ge", "Ge", "Ge", "Si", "Si", "Si", "Ge", "Si", "Si", "Ge", "Si", "Si"], "positions_A": [[0.0, -0.0, 0.748], [1.976, -0.028, 2.099], [1.989, 1.974, 3.428], [-0.031, 1.99, 4.814], [-0.0, 0.0, 6.221], [1.977, 0.031, 7.628], [1.989, 1.977, 9.006], [0.031, 1.989, 10.385], [0.0, 3.918, 0.743], [1.973, 3.946, 2.046], [1.99, 5.862, 3.428], [0.031, 5.846, 4.814], [-0.0, 3.918, 6.218], [1.974, 3.888, 7.569], [1.989, 5.86, 9.006], [-0.031, 5.847, 10.385], [3.918, 0.0, 0.689], [5.86, 0.028, 2.099], [5.847, 1.974, 3.428], [3.946, 1.989, 4.813], [3.918, -0.0, 6.162], [5.859, -0.031, 7.628], [5.848, 1.976, 9.006], [3.89, 1.989, 10.383], [3.918, 3.918, 0.689], [5.863, 3.89, 2.046], [5.847, 5.862, 3.428], [3.89, 5.847, 4.813], [3.918, 3.918, 6.164], [5.862, 3.948, 7.569], [5.847, 5.859, 9.006], [3.946, 5.847, 10.383]]}}, "second_layer": {"material": "Si0.875Sn0.125", "cell": "one special quasirandom structure of 32 atoms", "unstrained_a_by_Vegards_law_A": 5.569, "mean_strain_in_plane_percent": -0.5, "strain_along_growth_axis_percent": 0.27, "mean_tensile_stress_in_plane_GPa": -0.7, "mean_bond_lengths_A": {"Si–Si": 2.368, "Si–Sn": 2.531, "Sn–Sn": 2.689}, "band_gap_eV": {"HSE06": 0.91, "HSE06 with spin–orbit coupling": 0.844}, "HSE06_valleys_above_conduction_edge_eV": {"Δ": [0.0, 0.0, 0.0], "X": [0.04, 0.09, 0.03], "L": [0.81, 0.79, 0.81, 0.79], "Γ": [1.76]}, "splitting_of_top_two_valence_bands_from_its_parents_under_this_strain_eV": 0.041, "small_cells_own_highest_level_above_the_valence_edge_eV": 0.067, "structure_before_relaxing": {"cell_A": [[7.836, 0.0, 0.0], [0.0, 7.836, 0.0], [0.0, 0.0, 11.191]], "symbols": ["Si", "Si", "Si", "Si", "Si", "Si", "Si", "Si", "Si", "Si", "Si", "Si", "Si", "Si", "Si", "Si", "Si", "Si", "Si", "Sn", "Si", "Sn", "Si", "Sn", "Si", "Si", "Si", "Si", "Si", "Si", "Sn", "Si"], "positions_A": [[0.0, 0.0, 0.699], [1.959, 0.0, 2.098], [1.959, 1.959, 3.497], [0.0, 1.959, 4.896], [0.0, 0.0, 6.295], [1.959, 0.0, 7.694], [1.959, 1.959, 9.093], [0.0, 1.959, 10.491], [0.0, 3.918, 0.699], [1.959, 3.918, 2.098], [1.959, 5.877, 3.497], [0.0, 5.877, 4.896], [0.0, 3.918, 6.295], [1.959, 3.918, 7.694], [1.959, 5.877, 9.093], [0.0, 5.877, 10.491], [3.918, 0.0, 0.699], [5.877, 0.0, 2.098], [5.877, 1.959, 3.497], [3.918, 1.959, 4.896], [3.918, 0.0, 6.295], [5.877, 0.0, 7.694], [5.877, 1.959, 9.093], [3.918, 1.959, 10.491], [3.918, 3.918, 0.699], [5.877, 3.918, 2.098], [5.877, 5.877, 3.497], [3.918, 5.877, 4.896], [3.918, 3.918, 6.295], [5.877, 3.918, 7.694], [5.877, 5.877, 9.093], [3.918, 5.877, 10.491]]}, "structure_after_relaxing": {"cell_A": [[7.836, 0.0, 0.0], [0.0, 7.836, 0.0], [0.0, 0.0, 11.168]], "symbols": ["Si", "Si", "Si", "Si", "Si", "Si", "Si", "Si", "Si", "Si", "Si", "Si", "Si", "Si", "Si", "Si", "Si", "Si", "Si", "Sn", "Si", "Sn", "Si", "Sn", "Si", "Si", "Si", "Si", "Si", "Si", "Sn", "Si"], "positions_A": [[0.022, 0.004, 0.698], [1.922, -0.017, 2.123], [1.844, 1.973, 3.37], [0.039, 1.975, 4.827], [0.133, -0.009, 6.123], [1.907, -0.042, 7.674], [1.849, 1.957, 8.968], [0.031, 1.986, 10.481], [0.042, 3.927, 0.721], [1.923, 3.931, 2.121], [1.938, 5.852, 3.49], [0.022, 5.857, 4.851], [0.027, 3.925, 6.224], [1.924, 3.952, 7.681], [1.929, 5.873, 9.11], [0.132, 5.87, 10.598], [3.898, -0.084, 0.828], [5.916, -0.038, 2.096], [5.993, 1.956, 3.394], [3.886, 1.971, 4.837], [3.77, -0.116, 6.258], [5.91, 0.066, 7.575], [6.004, 2.085, 9.06], [3.905, 1.978, 10.483], [3.884, 4.008, 0.85], [5.917, 3.953, 2.098], [5.899, 5.875, 3.518], [3.896, 5.845, 4.865], [3.904, 4.008, 6.358], [5.922, 3.869, 7.58], [5.879, 5.777, 9.222], [3.769, 5.866, 10.614]]}}, "superlattice_before_relaxing": {"cell_A": [[7.836, 0.0, 0.0], [0.0, 7.836, 0.0], [0.0, 0.0, 33.332]], "symbols": ["Ge", "Si", "Ge", "Ge", "Ge", "Ge", "Si", "Ge", "Si", "Si", "Si", "Ge", "Si", "Ge", "Ge", "Ge", "Ge", "Si", "Si", "Si", "Ge", "Ge", "Ge", "Si", "Si", "Si", "Ge", "Si", "Si", "Ge", "Si", "Si", "Ge", "Si", "Ge", "Ge", "Si", "Si", "Si", "Ge", "Ge", "Si", "Si", "Si", "Si", "Si", "Ge", "Si", "Si", "Si", "Si", "Si", "Si", "Si", "Si", "Si", "Si", "Si", "Si", "Si", "Si", "Si", "Si", "Si", "Si", "Si", "Si", "Sn", "Si", "Sn", "Si", "Sn", "Si", "Si", "Si", "Si", "Si", "Si", "Sn", "Si", "Si", "Si", "Si", "Si", "Si", "Si", "Si", "Si", "Si", "Si", "Si", "Sn", "Si", "Si", "Si", "Si"], "positions_A": [[0.0, 7.836, 0.748], [1.976, 7.808, 2.099], [1.989, 1.974, 3.428], [7.806, 1.99, 4.814], [7.836, 0.0, 6.221], [1.977, 0.031, 7.628], [1.989, 1.977, 9.006], [0.031, 1.989, 10.385], [0.0, 3.918, 0.743], [1.973, 3.946, 2.046], [1.99, 5.862, 3.428], [0.031, 5.846, 4.814], [0.0, 3.918, 6.218], [1.974, 3.888, 7.569], [1.989, 5.86, 9.006], [7.805, 5.847, 10.385], [3.918, 0.0, 0.689], [5.86, 0.028, 2.099], [5.847, 1.974, 3.428], [3.946, 1.989, 4.813], [3.918, 0.0, 6.162], [5.859, 7.806, 7.628], [5.848, 1.976, 9.006], [3.89, 1.989, 10.383], [3.918, 3.918, 0.689], [5.863, 3.89, 2.046], [5.847, 5.862, 3.428], [3.89, 5.847, 4.813], [3.918, 3.918, 6.164], [5.862, 3.948, 7.569], [5.847, 5.859, 9.006], [3.946, 5.847, 10.383], [0.0, 7.836, 11.801], [1.976, 7.808, 13.152], [1.989, 1.974, 14.48], [7.806, 1.99, 15.867], [0.0, 3.918, 11.795], [1.973, 3.946, 13.099], [1.99, 5.862, 14.481], [0.031, 5.846, 15.867], [3.918, 0.0, 11.742], [5.86, 0.028, 13.152], [5.847, 1.974, 14.481], [3.946, 1.989, 15.866], [3.918, 3.918, 11.742], [5.863, 3.89, 13.099], [5.847, 5.862, 14.48], [3.89, 5.847, 15.866], [0.022, 0.004, 17.278], [1.922, 7.819, 18.702], [1.844, 1.973, 19.949], [0.039, 1.975, 21.406], [0.133, 7.827, 22.702], [1.907, 7.795, 24.253], [1.849, 1.957, 25.547], [0.031, 1.986, 27.06], [0.042, 3.927, 17.3], [1.923, 3.931, 18.7], [1.938, 5.852, 20.069], [0.022, 5.857, 21.43], [0.027, 3.925, 22.803], [1.924, 3.952, 24.26], [1.929, 5.873, 25.689], [0.132, 5.87, 27.177], [3.898, 7.752, 17.407], [5.916, 7.798, 18.675], [5.993, 1.956, 19.973], [3.886, 1.971, 21.416], [3.77, 7.721, 22.837], [5.91, 0.066, 24.154], [6.004, 2.085, 25.639], [3.905, 1.978, 27.063], [3.884, 4.008, 17.43], [5.917, 3.953, 18.677], [5.899, 5.875, 20.097], [3.896, 5.845, 21.445], [3.904, 4.008, 22.937], [5.922, 3.869, 24.159], [5.879, 5.777, 25.801], [3.769, 5.866, 27.193], [0.022, 0.004, 28.446], [1.922, 7.819, 29.87], [1.844, 1.973, 31.118], [0.039, 1.975, 32.574], [0.042, 3.927, 28.468], [1.923, 3.931, 29.868], [1.938, 5.852, 31.237], [0.022, 5.857, 32.598], [3.898, 7.752, 28.575], [5.916, 7.798, 29.843], [5.993, 1.956, 31.142], [3.886, 1.971, 32.584], [3.884, 4.008, 28.598], [5.917, 3.953, 29.845], [5.899, 5.875, 31.265], [3.896, 5.845, 32.613]]}, "superlattice_after_relaxing": {"cell_A": [[7.836, 0.0, 0.0], [0.0, 7.836, 0.0], [0.0, 0.0, 33.332]], "symbols": ["Ge", "Si", "Ge", "Ge", "Ge", "Ge", "Si", "Ge", "Si", "Si", "Si", "Ge", "Si", "Ge", "Ge", "Ge", "Ge", "Si", "Si", "Si", "Ge", "Ge", "Ge", "Si", "Si", "Si", "Ge", "Si", "Si", "Ge", "Si", "Si", "Ge", "Si", "Ge", "Ge", "Si", "Si", "Si", "Ge", "Ge", "Si", "Si", "Si", "Si", "Si", "Ge", "Si", "Si", "Si", "Si", "Si", "Si", "Si", "Si", "Si", "Si", "Si", "Si", "Si", "Si", "Si", "Si", "Si", "Si", "Si", "Si", "Sn", "Si", "Sn", "Si", "Sn", "Si", "Si", "Si", "Si", "Si", "Si", "Sn", "Si", "Si", "Si", "Si", "Si", "Si", "Si", "Si", "Si", "Si", "Si", "Si", "Sn", "Si", "Si", "Si", "Si"], "positions_A": [[-0.016, 7.844, 0.67], [1.944, 7.798, 2.078], [1.986, 1.98, 3.396], [7.803, 1.994, 4.801], [7.837, 0.016, 6.242], [1.982, 0.037, 7.649], [1.995, 1.979, 9.037], [0.034, 1.992, 10.423], [-0.012, 3.92, 0.646], [1.944, 3.966, 2.015], [1.951, 5.864, 3.429], [0.038, 5.847, 4.865], [0.001, 3.906, 6.239], [1.979, 3.881, 7.586], [1.99, 5.857, 9.031], [7.806, 5.841, 10.423], [3.928, -0.12, 0.746], [5.886, 0.002, 2.1], [5.846, 1.982, 3.394], [3.945, 1.993, 4.792], [3.916, 0.002, 6.159], [5.854, 7.809, 7.648], [5.843, 1.978, 9.038], [3.889, 1.992, 10.42], [3.923, 4.045, 0.722], [5.885, 3.926, 2.03], [5.886, 5.863, 3.457], [3.885, 5.848, 4.794], [3.916, 3.92, 6.159], [5.856, 3.945, 7.585], [5.845, 5.857, 9.033], [3.946, 5.842, 10.421], [0.005, 7.835, 11.842], [1.983, 7.807, 13.2], [1.992, 1.961, 14.554], [7.806, 1.953, 15.954], [0.003, 3.915, 11.852], [1.98, 3.942, 13.168], [2.005, 5.868, 14.544], [0.014, 5.873, 15.883], [3.916, 0.003, 11.775], [5.856, 0.033, 13.185], [5.848, 1.957, 14.55], [3.95, 1.955, 15.956], [3.918, 3.912, 11.793], [5.859, 3.879, 13.159], [5.833, 5.873, 14.511], [3.91, 5.872, 15.95], [-0.004, -0.044, 17.306], [1.952, 7.803, 18.638], [1.848, 1.98, 19.868], [0.06, 1.975, 21.365], [0.144, 7.818, 22.656], [1.905, 7.792, 24.228], [1.846, 1.956, 25.523], [0.036, 1.989, 27.043], [-0.015, 3.951, 17.293], [1.951, 3.938, 18.587], [1.976, 5.837, 20.006], [0.033, 5.849, 21.361], [0.036, 3.928, 22.764], [1.922, 3.953, 24.239], [1.929, 5.874, 25.669], [0.139, 5.87, 27.165], [3.93, 7.829, 17.307], [5.893, 7.804, 18.67], [5.995, 1.951, 19.971], [3.869, 1.973, 21.381], [3.765, 7.725, 22.813], [5.918, 0.065, 24.122], [6.007, 2.086, 25.62], [3.899, 1.982, 27.047], [3.94, 3.915, 17.296], [5.893, 3.936, 18.671], [5.867, 5.87, 20.072], [3.891, 5.839, 21.436], [3.901, 4.0, 22.92], [5.928, 3.868, 24.134], [5.879, 5.776, 25.788], [3.761, 5.865, 27.185], [0.026, 0.009, 28.429], [1.912, 7.831, 29.875], [1.838, 1.954, 31.18], [-0.02, 1.982, 32.591], [0.057, 3.926, 28.463], [1.913, 3.929, 29.916], [1.923, 5.885, 31.268], [-0.014, 5.864, 32.627], [3.889, 7.755, 28.567], [5.919, 7.802, 29.817], [5.992, 1.966, 31.1], [3.933, 1.977, 32.592], [3.863, 4.008, 28.601], [5.919, 3.958, 29.809], [5.91, 5.875, 31.229], [3.928, 5.863, 32.576]]}, "run_times": ["r²SCAN+rVV10 relaxation of a strained layer in VASP, 2 runs (32 atoms): 937 to 1,142 s each on 16 vCPUs (AMD EPYC, Intel Xeon).", "r²SCAN and HSE06 levels of a strained layer in VASP, 2 runs (32 atoms): 821 to 923 s each on 16 vCPUs (AMD EPYC).", "r²SCAN levels of a strained layer, without and with spin–orbit coupling, in VASP, 2 runs (32 atoms): 302 to 814 s each on 16 vCPUs (AMD EPYC, Intel Xeon).", "r²SCAN relaxation of the superlattice in VASP (96 atoms): 756 s on 60 vCPUs (Intel Xeon)."]}